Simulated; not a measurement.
{"formula": "RhPd3Si2", "space_group": "Pmc2_1", "property": "electric field gradients and quadrupole couplings", "method": {"name": "r²SCAN", "program": "our DFT code", "known_error": "In our tests on 74 crystals, 83 quadrupole couplings of various elements lay typically 10% from the measured ones, and within 25% four times in five, though small ones can be far off."}, "notes": ["The gradients are for atoms at rest. Vzz is the tensor's principal value of largest size. A coupling is the size of eQVzz/h, for the isotope's tabulated quadrupole moment Q (Stone, IAEA, INDC(NDS)-0833, 2021). A site's number counts its element's sites in the structure's order."], "caution": "Some of these results are doubtful; see the notes after them.", "structure": {"cell": {"a": 3.82, "b": 7.37, "c": 5.913}, "sites": [["Rh", "2a", 0, 0.081, 0], ["Pd", "2a", 0, 0.321, 0.3826], ["Pd", "2b", 0.5, 0.1852, 0.6695], ["Pd", "2b", 0.5, 0.4172, 0.0592], ["Si", "2a", 0, 0.3637, 0.7925], ["Si", "2b", 0.5, 0.1246, 0.2649]], "relaxed_in": "r²SCAN", "starting_structure": "a calculated one from the Alexandria database"}, "values": {"sites": {"Rh": {"Vzz_1e21_V_per_m2": -2.16, "asymmetry": 0.21}, "Pd1": {"Vzz_1e21_V_per_m2": 1.9, "asymmetry": 0.25, "Vzz_axis": "towards a neighbouring Si", "isotope": "105Pd", "quadrupole_coupling_size_MHz": 30.4, "highest_NQR_line_MHz": 9.0}, "Pd2": {"Vzz_1e21_V_per_m2": -2.15, "asymmetry": 0.77, "Vzz_axis": "along a", "isotope": "105Pd", "quadrupole_coupling_size_MHz": 34.3, "highest_NQR_line_MHz": 9.43}, "Pd3": {"Vzz_1e21_V_per_m2": -2.47, "asymmetry": 0.91, "Vzz_axis": "at 43° to its shortest bond (to Si)", "isotope": "105Pd", "quadrupole_coupling_size_MHz": 39.5, "highest_NQR_line_MHz": 10.6}, "Si1": {"Vzz_1e21_V_per_m2": -1.37, "asymmetry": 0.25}, "Si2": {"Vzz_1e21_V_per_m2": 1.4, "asymmetry": 0.37}}}, "ground_state": {"method": "r²SCAN", "program": "our DFT code", "energy_above_hull_meV_per_atom": 15, "magnetic_order": "none"}, "notes_on_the_results": {"notes": ["By Löwdin's projections, Pd1's d orbitals hold 9.28 electrons, and dxy + dx²−y² − (dxz + dyz)/2 − dz² is +0.04, with z along the axis of Vzz; Pd2's d orbitals hold 9.27 electrons, and dxy + dx²−y² − (dxz + dyz)/2 − dz² is −0.01, with z along the axis of Vzz; Pd3's d orbitals hold 9.31 electrons, and dxy + dx²−y² − (dxz + dyz)/2 − dz² is −0.04, with z along the axis of Vzz. These counts move charge from anions to cations, so they compare only between sites with like neighbours, and to about 0.03 electron. A positive imbalance makes Vzz more positive, but uneven p orbitals, which aren't counted, often outweigh it.", "The gradient at Pd1, Pd2 and Pd3 is what is left of large parts that cancel. In our repeats of gradients over 0.3 × 10²¹ V/m² that passed our other checks, our DFT code's and VASP's sizes differed by over a quarter at 3 of 36 sites of Pd and 12 of 55 of Pt.", "At Rh, Si1 and Si2, a coarser mesh of k-points may change the gradient by up to a quarter, or by 0.04 × 10²¹ V/m² where it is small.", "Where the asymmetry is near 1, Vzz's sign and axis say little."]}, "run_times": {"this_property": ["Our DFT code, r²SCAN single point with electric field gradients (12 atoms, 1,152 k-points): 24 s on 16 vCPUs (AMD EPYC).", "Our DFT code, r²SCAN single point with electric field gradients (12 atoms, 540 k-points): 51 s on 4 vCPUs (AMD EPYC).", "Our DFT code, r²SCAN single point (12 atoms, 540 k-points): 77 s on 4 vCPUs (AMD EPYC).", "Together these used 15 vCPU-minutes."]}}